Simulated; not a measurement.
{"material": "P4/mmm TiAl(101) on I4/mcm Mo₅Si₃(101)", "family": "joints between two conductors", "design": {"substrate": "Mo5Si3", "film": "TiAl", "fit": 1}, "method": "One abrupt interface between two stoichiometric slabs in vacuum, at 0 K, with the film strained to the substrate. Indices are on the axes of each space group's standard setting. Each crystal was relaxed beforehand in r²SCAN+rVV10 in VASP. The learned potential PET-MAD ranked its faces and endings, and with D3 chose the arrangement, and but for magnetic metals and some other magnets set the film's thinning and inner displacements and each slab's far face, which DFT holds as they are. r²SCAN+rVV10 in our DFT code (PAW, 480 eV, dipole correction) relaxed up to 6 Å on each side of the interface, and the same atoms of each slab alone, for up to three pairs of endings. The values are those of the pair with the highest work of separation less the cost of its two cuts, which is the potential's less what the bare slabs gain in DFT.", "check_against_measurements": {"summary": "The works were compared with published values for 30 pairs. The 6 pairs of solid elements, whose values rest on estimated surface energies, were 0.27 J/m² off (root mean square), but the 24 of a metal on a carbide, nitride or boride, mostly measured as liquid drops and then raised by 28% (the median by which the solid metals' calculated surface energies exceed their liquids' measured surface tensions), were 1.3 J/m² too high on average, and their differences hardly beat predicting none (1.15 against 1.26 J/m²). The work functions of 41 faces, nearly all of elements, were 0.31 eV off, and 0.11 eV too low on average. Works between other compounds, and the distance, are unchecked. About a fifth of the library was added after this comparison: most of its magnets, ordered alloys and semimetals, every crystal of over 24 atoms, and those with Pr, Nd or a noble gas.", "properties": {"work of separation": {"bar": "missed, with an error in a change of 1.18 J/m², against a bar of 0.45 and 1.44 for predicting no change", "least_change_taken_as_resolved": "1.45 J/m²"}, "contact potential": {"bar": "missed, with an error in a change of 0.41 eV, against a bar of 0.30 and 0.82 for predicting no change", "least_change_taken_as_resolved": "0.45 eV"}}}, "warnings": ["Nothing tests how far the two crystals would react in time, or whether this interface could be grown. Other faces, endings or oxygen contents can give very different values."], "substrate": {"formula": "Mo5Si3", "space_group": "I4/mcm", "lattice_lengths_A": [9.634, 9.634, 4.892], "face": "(101)", "cells_in_the_ending": 1, "outer_planes_before_relaxing": "Mo, MoSi at 0.5 Å, Mo₂Si at 0.8 Å, Si at 1.1 Å", "on_the_relaxed_bare_face": "each element's outermost atom lies at a depth of 0.0 Å for Mo and 0.2 Å for Si", "bare_work_function_eV": 4.52}, "film": {"formula": "TiAl", "space_group": "P4/mmm", "lattice_lengths_A": [2.806, 2.806, 4.061], "face": "(101)", "cells_in_the_ending": 1, "outer_planes_before_relaxing": "TiAl, TiAl at 2.3 Å", "on_the_relaxed_bare_face": "each element's outermost atom lies at a depth of 0.0 Å for Al and 0.2 Å for Ti", "note": "The lattice lengths are the unstrained crystal's, and the bare levels the strained film's.", "bare_work_function_eV": 4.44}, "fit": "4 cells of TiAl(101) on 1 of Mo₅Si₃(101), with [1-2-1] along [1-1-1], in 52.0 Å² and 88 atoms; the film is strained by −2.4% and −3.7% in the plane and +1.4% along its normal", "values": {"work_of_separation_J_per_m2": 4.19, "shortest_distance_across_A": 2.57, "contact_potential_eV": -0.08}, "standard_errors": {}, "definitions": {"work_of_separation_J_per_m2": "The energy to part the interface into two relaxed slabs, with the film still strained.", "shortest_distance_across_A": "The shortest distance between an atom of the substrate and one of the film.", "contact_potential_eV": "The film's work function less the substrate's, on the bare faces that join."}, "search": ["the learned potential PET-MAD, with D3's dispersion, relaxed 48 placings of 3 pairs of endings, and has a work of separation of 4.36 J/m² for this one", "Mo₅Si₃ ends, before relaxing and in one cell of its face, in Mo, MoSi at 0.5 Å, Mo₂Si at 0.8 Å, Si at 1.1 Å", "TiAl ends, before relaxing and in one cell of its face, in TiAl, TiAl at 2.3 Å", "TiAl's (101) is (111) on the fcc-like axes that are often used for it"], "other_endings": ["in the same DFT with Mo₅Si₃ ending in MoSi, Mo₂Si at 0.4 Å, Si at 0.7 Å, Mo at 1.1 Å, which ranks 0.15 J/m² behind: contact potential −0.06 eV and work of separation 4.20 J/m², with a bare work function of 4.50 eV for Mo₅Si₃ and Al–Si nearest across (its joined cell's furthest atom, of Ti, moved 0.56 Å)", "in the same DFT with Mo₅Si₃ ending in Mo, Mo at 0.7 Å, MoSi at 1.2 Å, Mo₂Si at 1.5 Å, which ranks 0.15 J/m² behind: contact potential +0.18 eV and work of separation 4.20 J/m², with a bare work function of 4.26 eV for Mo₅Si₃ and Al–Mo nearest across (its joined cell's furthest atom, of Al, moved 0.57 Å)"], "bonding": "shortest distance across 2.57 Å (Al–Mo, the film's atom first); contacts within 1.17 times their covalent radii and 0.7 Å of both atoms' shortest: Al–Mo 11.5 per nm² at 2.57–3.20 Å, Al–Si 3.8 per nm² at 2.57–2.59 Å, Ti–Mo 11.5 per nm² at 2.59–3.01 Å, Ti–Si 9.6 per nm² at 2.60–2.96 Å", "structure": {"cell_A": [[7.238, 0.0, 0.0], [0.827, 7.19, 0.0], [0.0, 0.0, 36.0]], "symbols": "Mo Si Mo Mo Si Mo Si Mo Mo Si Mo Mo Si Mo Si Mo Mo Si Mo Mo Si Mo Si Mo Mo Si Mo Mo Si Mo Si Mo Mo Si Mo Mo Si Mo Si Mo Mo Si Mo Mo Si Mo Si Mo Ti Al Ti Al Ti Al Ti Al Ti Al Ti Al Ti Al Ti Al Ti Al Ti Al Ti Al Ti Al Ti Al Ti Al Ti Al Ti Al Ti Al Ti Al Ti Al Ti Al", "substrate_atoms": 48, "positions_from_the_learned_potential_A": [[3.92, 6.41, 6.51], [0.82, 2.88, 6.71], [6.77, 5.13, 6.96], [0.65, 0.38, 6.87], [4.52, 3.94, 6.74], [3.13, 1.82, 7.25], [5.26, 0.38, 7.1], [2.2, 4.8, 7.67], [6.03, 2.5, 8.27], [3.06, 7.01, 8.83], [5.09, 5.52, 8.95], [7.74, 6.93, 9.03], [3.75, 3.35, 9.1], [1.38, 2.19, 9.26], [7.33, 4.36, 9.44], [4.25, 0.91, 9.86], [2.34, 5.0, 10.49], [6.51, 1.52, 10.89], [5.25, 3.68, 11.14], [6.92, 6.18, 11.26], [2.9, 2.59, 11.28], [1.54, 0.38, 11.37], [4.37, 6.05, 11.62], [0.55, 3.38, 12.01], [4.41, 1.04, 12.68], [1.42, 5.56, 13.07], [3.43, 4.05, 13.32], [6.09, 5.43, 13.43], [2.06, 1.84, 13.43], [6.96, 0.75, 13.54], [5.68, 2.89, 13.81], [3.43, 6.62, 14.17], [0.71, 3.54, 14.83], [4.86, 0.05, 15.24], [3.58, 2.22, 15.47], [5.28, 4.69, 15.63], [1.24, 1.1, 15.61], [0.72, 6.11, 15.66], [2.75, 4.56, 15.91], [6.16, 1.89, 16.34], [3.59, 6.75, 16.96], [6.95, 4.04, 17.44], [1.75, 2.53, 17.66], [4.44, 3.95, 17.91], [0.4, 0.41, 17.87], [6.21, 6.47, 17.78], [4.07, 1.45, 17.99], [1.75, 5.2, 18.17], [1.71, 5.33, 29.36], [2.3, 2.64, 29.49], [3.87, 2.91, 27.04], [1.26, 3.81, 27.07], [2.82, 4.08, 24.73], [7.45, 4.98, 24.73], [1.79, 5.22, 22.43], [2.37, 2.53, 22.43], [3.83, 2.9, 20.14], [1.27, 3.63, 20.18], [6.93, 3.53, 29.36], [0.28, 0.84, 29.49], [1.85, 1.11, 27.04], [6.48, 2.01, 27.07], [0.8, 2.28, 24.73], [5.43, 3.18, 24.73], [6.98, 3.43, 22.38], [0.38, 0.77, 22.42], [1.91, 0.99, 19.94], [6.42, 2.02, 19.45], [4.92, 1.73, 29.36], [6.33, 6.24, 29.49], [7.9, 6.51, 27.04], [4.46, 0.21, 27.07], [6.02, 0.49, 24.73], [3.41, 1.39, 24.73], [5.01, 1.66, 22.38], [6.41, 6.14, 22.45], [7.96, 6.49, 20.22], [4.55, 0.17, 20.17], [3.73, 7.12, 29.36], [4.31, 4.44, 29.49], [5.88, 4.71, 27.04], [3.27, 5.61, 27.07], [4.83, 5.88, 24.73], [2.22, 6.78, 24.73], [3.8, 7.05, 22.38], [4.4, 4.36, 22.41], [6.05, 4.72, 20.03], [3.47, 5.56, 20.05]], "relaxed_positions_A": [[3.92, 6.41, 6.51], [0.82, 2.88, 6.71], [6.77, 5.13, 6.96], [0.65, 0.38, 6.87], [4.52, 3.94, 6.74], [3.13, 1.82, 7.25], [5.26, 0.38, 7.1], [2.2, 4.8, 7.67], [6.03, 2.5, 8.27], [3.06, 7.01, 8.83], [5.09, 5.52, 8.95], [7.74, 6.93, 9.03], [3.75, 3.35, 9.1], [1.38, 2.19, 9.26], [7.33, 4.36, 9.44], [4.25, 0.91, 9.86], [2.34, 5.0, 10.49], [6.51, 1.52, 10.89], [5.25, 3.68, 11.14], [6.92, 6.18, 11.26], [2.9, 2.59, 11.28], [1.54, 0.38, 11.37], [4.37, 6.05, 11.62], [0.55, 3.38, 12.01], [4.41, 1.04, 12.68], [1.42, 5.56, 13.07], [3.43, 4.05, 13.32], [6.1, 5.43, 13.44], [2.06, 1.85, 13.44], [6.94, 0.78, 13.53], [5.69, 2.92, 13.82], [3.43, 6.62, 14.14], [0.73, 3.54, 14.88], [4.85, 0.04, 15.25], [3.6, 2.22, 15.48], [5.27, 4.71, 15.66], [1.25, 1.1, 15.63], [0.74, 6.11, 15.66], [2.77, 4.57, 15.93], [6.18, 1.9, 16.32], [3.59, 6.77, 17.01], [6.93, 4.06, 17.49], [1.75, 2.56, 17.68], [4.44, 3.97, 17.95], [0.41, 0.43, 17.9], [6.22, 6.51, 17.79], [4.09, 1.47, 18.03], [1.76, 5.2, 18.18], [1.72, 5.31, 29.43], [2.3, 2.62, 29.56], [3.87, 2.89, 27.11], [1.26, 3.79, 27.14], [2.82, 4.06, 24.8], [7.45, 4.96, 24.8], [1.8, 5.19, 22.5], [2.36, 2.51, 22.48], [3.84, 2.87, 20.22], [1.27, 3.64, 20.21], [6.94, 3.51, 29.43], [0.29, 0.82, 29.56], [1.86, 1.09, 27.11], [6.48, 1.99, 27.14], [0.81, 2.27, 24.8], [5.44, 3.16, 24.8], [6.98, 3.4, 22.43], [0.39, 0.74, 22.48], [1.89, 0.98, 19.96], [6.41, 2.01, 19.54], [4.92, 1.71, 29.43], [6.34, 6.22, 29.56], [7.9, 6.49, 27.11], [4.47, 0.19, 27.14], [6.03, 0.47, 24.8], [3.42, 1.37, 24.8], [5.02, 1.63, 22.43], [6.41, 6.13, 22.5], [7.95, 6.46, 20.25], [4.54, 0.16, 20.19], [3.73, 7.1, 29.43], [4.32, 4.42, 29.56], [5.89, 4.69, 27.11], [3.28, 5.59, 27.14], [4.84, 5.86, 24.8], [2.23, 6.76, 24.8], [3.81, 7.02, 22.42], [4.4, 4.34, 22.47], [6.02, 4.68, 20.08], [3.44, 5.54, 20.1]], "largest_force_eV_per_A": 0.051}, "run_times": ["structure search with the learned potential PET-MAD and D3 (88 atoms): 171 s on 16 vCPUs (AMD EPYC).", "r²SCAN+rVV10 relaxation of a slab in our DFT code, 7 runs (40 to 88 atoms): 34 to 105 s each on 16 vCPUs (AMD EPYC, Intel Xeon).", "r²SCAN+rVV10 single point of a slab in our DFT code, 7 runs (40 to 88 atoms): 40 to 219 s each on 16 vCPUs (AMD EPYC, Intel Xeon)."]}